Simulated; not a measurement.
{"formula": "Cu2HgSnSe3S", "space_group": "Cm", "property": "surface energy and work function", "of": {"face": "(1 1 -1)", "terminations": ["S, with Cu at 0.63 Å beneath it as cut", "Hg, with Se at 0.59 Å beneath it as cut"]}, "method": {"name": "r²SCAN on a slab", "program": "dft", "known_error": "In our r²SCAN tests, work functions were 0.2 eV too low on average and up to 0.7 (37 faces of 16 crystals), and five elements' mean surface energies within 21% of measurement; compounds' are untested."}, "notes": ["The surface stress is rough: in our test on one face of a metal, it went from 0.8 to 1.9 N/m with the mesh and the thickness.", "The cut breaks 2.7 Cu–S (2.27 Å), 2.7 Cu–Se (2.43 Å), 2.7 Hg–S (2.61 Å) and 2.7 Hg–Se (2.67 Å) bonds per nm², for the two new faces together.", "The slab's two sides differ, so its energy and stress are their means, and any pair of numbers is in the order of the terminations.", "The slab is bare and stoichiometric. A learned potential (PET-OMat) chose its cut and starting positions, from which r²SCAN relaxed it, with its middle held. A reconstruction may have been missed, and no other thickness was tried.", "The values leave out spin–orbit coupling.", "The remaining notes are on the crystal's structure and ground state.", "r²SCAN puts Cu's and Ag's filled d levels too high, so such a compound's gap is typically 0.6 to 1.1 eV too narrow, and can close."], "caution": "Some of these results are doubtful; see the notes after them.", "values": {"mean_surface_energy_J_per_m2": 0.49, "work_function_eV": [6.0, 5.49], "mean_tensile_surface_stress_averaged_over_directions_N_per_m": 0.7, "outer_atoms_move_out_from_slab_middle_A": [{"S": -0.24}, {"Hg": 0.2}]}, "structure": {"cell": {"a": 8.185, "b": 8.199, "c": 6.979, "beta": 125.59}, "sites": [["Cu", "4b", 0, 0.2354, 0], ["Hg", "2a", 0.4898, 0, 0.4815], ["Sn", "2a", 0.9987, 0, 0.4839], ["Se", "2a", 0.611, 0, 0.1987], ["Se", "4b", 0.1371, 0.2431, 0.7715], ["S", "2a", 0.0982, 0, 0.2107]], "relaxed_in": "r²SCAN", "starting_structure": "a calculated one from the Open Quantum Materials Database", "slab": {"atoms": 24, "thickness_A": 15.5, "surface_cell": {"a": 5.79, "b": 7.0, "gamma": 114.3}}}, "ground_state": {"method": "r²SCAN", "program": "dft", "energy_above_hull_meV_per_atom": 11, "magnetic_order": "none"}, "notes_on_the_results": {"notes": ["Relaxing moves Hg atoms by up to 2.3 Å, so the values are of a face that has rearranged, and may no longer end as it was cut.", "Another cut of this face gives 0.39 J/m², as the mean of its two sides."]}, "run_times": {"this_property": ["The learned potential PET-OMat, first guess at the structure, which DFT may not use (8 atoms): 6 s on 4 vCPUs (AMD EPYC).", "The learned potential PET-OMat, screening and relaxations of candidate slabs, 3 runs (at most 112 atoms): from 41 s (1 face) to 4.0 min (13 faces) on 16 vCPUs (Intel Xeon), summing to 5.5 min.", "r²SCAN relaxation in a fixed cell, 6 runs (cell with vacuum): from 2.3 min (24 atoms, 49 k-points, 6 steps) to 4.7 min (48 atoms, 24 k-points, 6 steps) on 16 vCPUs (AMD EPYC), summing to 21 min.", "r²SCAN single point, 12 runs: from 42 s (8 atoms, 1,200 k-points) to 5.3 min (48 atoms, 50 k-points, cell with vacuum) on 16 vCPUs (AMD EPYC), summing to 29 min.", "r²SCAN single point with band energies, 3 runs (cell with vacuum): from 2.9 min (24 atoms, 100 k-points, bands at 38 k-points) to 4.7 min (48 atoms, 48 k-points, bands at 17 k-points) on 16 vCPUs (AMD EPYC), summing to 12 min.", "Together these used 18 vCPU-hours.", "These runs were for 6 cuts of its faces together."]}}